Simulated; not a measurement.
{"formula": "Zn2Te2O7", "space_group": "P1", "property": "electric field gradients and quadrupole couplings", "method": {"name": "r²SCAN", "program": "dft", "known_error": "In our tests on 74 crystals, 83 quadrupole couplings of various elements lay typically 10% from the measured ones, and within 25% four times in five, though small ones can be far off."}, "notes": ["The gradients are for atoms at rest. Vzz is the tensor's principal value of largest size. A coupling is the size of eQVzz/h, for the isotope's tabulated quadrupole moment Q (Stone, IAEA, INDC(NDS)-0833, 2021). A site's number counts its element's sites in the structure's order.", "Spin–orbit coupling is left out, which can move the gradients at and beside Te. In our tests it moved some heavy elements' by next to nothing, and Bi's in Bi₂Se₃ by over half.", "The remaining notes are on the crystal's structure and ground state.", "The gap of an oxide of Zn, Cd, In or tetravalent Sn in r²SCAN is often half the real one."], "caution": "Some of these results are doubtful; see the notes after them.", "structure": {"cell": {"a": 5.265, "b": 5.354, "c": 10.575, "alpha": 97.47, "beta": 90.92, "gamma": 93.47}, "sites": [["Zn", "1a", 0, 0, 0], ["Zn", "1a", 0.1042, 0.6268, 0.2624], ["Zn", "1a", 0.4965, 0.0286, 0.7949], ["Zn", "1a", 0.6152, 0.7239, 0.4783], ["Te", "1a", 0.194, 0.0957, 0.514], ["Te", "1a", 0.4019, 0.5307, 0.0059], ["Te", "1a", 0.6158, 0.22, 0.2589], ["Te", "1a", 0.9386, 0.5652, 0.7526], ["O", "1a", 0.1096, 0.2694, 0.679], ["O", "1a", 0.1253, 0.7158, 0.0823], ["O", "1a", 0.2549, 0.6762, 0.8399], ["O", "1a", 0.273, 0.2083, 0.9313], ["O", "1a", 0.3136, 0.8567, 0.3794], ["O", "1a", 0.3415, 0.3788, 0.1802], ["O", "1a", 0.3695, 0.3622, 0.4509], ["O", "1a", 0.4174, 0.9348, 0.6151], ["O", "1a", 0.7026, 0.3593, 0.8222], ["O", "1a", 0.7766, 0.5379, 0.3232], ["O", "1a", 0.7936, 0.8501, 0.8486], ["O", "1a", 0.7872, 0.2118, 0.1036], ["O", "1a", 0.866, 0.0558, 0.4468], ["O", "1a", 0.8978, 0.6748, 0.5978]], "relaxed_in": "r²SCAN", "starting_structure": "a calculated one from the Alexandria database"}, "values": {"sites": {"Zn1": {"Vzz_1e21_V_per_m2": -1.96, "asymmetry": 0.16, "Vzz_axis": "towards a neighbouring O", "isotope": "67Zn", "quadrupole_coupling_size_MHz": 5.77, "highest_NQR_line_MHz": 1.72}, "Zn2": {"Vzz_1e21_V_per_m2": 7.75, "asymmetry": 0.24, "Vzz_axis": "at 89° to its shortest bond (to O)", "isotope": "67Zn", "quadrupole_coupling_size_MHz": 22.9, "highest_NQR_line_MHz": 6.79}, "Zn3": {"Vzz_1e21_V_per_m2": 2.97, "asymmetry": 0.94, "Vzz_axis": "at 77° to its shortest bond (to O)", "isotope": "67Zn", "quadrupole_coupling_size_MHz": 8.77, "highest_NQR_line_MHz": 2.34}, "Zn4": {"Vzz_1e21_V_per_m2": 6.31, "asymmetry": 0.2, "Vzz_axis": "towards a neighbouring O", "isotope": "67Zn", "quadrupole_coupling_size_MHz": 18.6, "highest_NQR_line_MHz": 5.54}, "Te1": {"Vzz_1e21_V_per_m2": -11.0, "asymmetry": 0.48}, "Te2": {"Vzz_1e21_V_per_m2": -48.3, "asymmetry": 0.68}, "Te3": {"Vzz_1e21_V_per_m2": -44.7, "asymmetry": 0.32}, "Te4": {"Vzz_1e21_V_per_m2": -11.0, "asymmetry": 0.33}, "O1": {"Vzz_1e21_V_per_m2": 15.2, "asymmetry": 0.39, "isotope": "17O", "quadrupole_coupling_size_MHz": 9.44, "highest_NQR_line_MHz": 2.75}, "O2": {"Vzz_1e21_V_per_m2": 10.1, "asymmetry": 0.58, "isotope": "17O", "quadrupole_coupling_size_MHz": 6.25, "highest_NQR_line_MHz": 1.77}, "O3": {"Vzz_1e21_V_per_m2": 14.0, "asymmetry": 0.88, "isotope": "17O", "quadrupole_coupling_size_MHz": 8.66, "highest_NQR_line_MHz": 2.33}, "O4": {"Vzz_1e21_V_per_m2": 11.9, "asymmetry": 0.74, "isotope": "17O", "quadrupole_coupling_size_MHz": 7.37, "highest_NQR_line_MHz": 2.03}, "O5": {"Vzz_1e21_V_per_m2": 10.0, "asymmetry": 0.63, "isotope": "17O", "quadrupole_coupling_size_MHz": 6.21, "highest_NQR_line_MHz": 1.74}, "O6": {"Vzz_1e21_V_per_m2": 9.17, "asymmetry": 0.98, "isotope": "17O", "quadrupole_coupling_size_MHz": 5.67, "highest_NQR_line_MHz": 1.51}, "O7": {"Vzz_1e21_V_per_m2": 14.1, "asymmetry": 0.2, "isotope": "17O", "quadrupole_coupling_size_MHz": 8.71, "highest_NQR_line_MHz": 2.59}, "O8": {"Vzz_1e21_V_per_m2": 13.1, "asymmetry": 0.48, "isotope": "17O", "quadrupole_coupling_size_MHz": 8.09, "highest_NQR_line_MHz": 2.33}, "O9": {"Vzz_1e21_V_per_m2": 15.3, "asymmetry": 0.29, "isotope": "17O", "quadrupole_coupling_size_MHz": 9.46, "highest_NQR_line_MHz": 2.79}, "O10": {"Vzz_1e21_V_per_m2": 10.0, "asymmetry": 0.96, "isotope": "17O", "quadrupole_coupling_size_MHz": 6.2, "highest_NQR_line_MHz": 1.65}, "O11": {"Vzz_1e21_V_per_m2": 11.3, "asymmetry": 0.91, "isotope": "17O", "quadrupole_coupling_size_MHz": 7.02, "highest_NQR_line_MHz": 1.88}, "O12": {"Vzz_1e21_V_per_m2": 9.29, "asymmetry": 0.29, "isotope": "17O", "quadrupole_coupling_size_MHz": 5.75, "highest_NQR_line_MHz": 1.7}, "O13": {"Vzz_1e21_V_per_m2": 15.7, "asymmetry": 0.42, "isotope": "17O", "quadrupole_coupling_size_MHz": 9.71, "highest_NQR_line_MHz": 2.82}, "O14": {"Vzz_1e21_V_per_m2": 15.4, "asymmetry": 0.53, "isotope": "17O", "quadrupole_coupling_size_MHz": 9.54, "highest_NQR_line_MHz": 2.73}}}, "ground_state": {"method": "r²SCAN", "program": "dft", "energy_above_hull_meV_per_atom": 85, "magnetic_order": "none"}, "notes_on_the_results": {"notes": ["Where the asymmetry is near 1, Vzz's sign and axis say little."]}, "run_times": {"this_property": ["r²SCAN single point with electric field gradients (22 atoms, 140 k-points): 24 s on 16 vCPUs (AMD EPYC)."]}}